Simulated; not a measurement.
{"material": "amorphous SiO₂/largely crystalline HfO₂ with an oxide layer of 75% Na and 25% Li", "family": "dipole layers between amorphous silica and largely crystalline hafnia", "design": {"dopant": "Li", "codopant": "Na", "share": 75}, "added_cations_1e14_per_cm2": {"Li": 1.81, "Na": 5.44}, "method": "Learned potentials made this structure. NEP89 quenched the two films, and PET-MAD relaxed them, and then, with every mass set to 25 u, melted the middle of the stack at 5000 K, held it at 3200 K for 4.5 ps, cooled it to 1400 K in 9 ps and then to 100 K, and relaxed it. r²SCAN at 500 eV (PAW, Γ point, dipole correction) then relaxed it for up to 12 steps, towards 0.12 eV/Å. Atoms tagged 0 stayed where the potentials put them, and those tagged 2 moved as one body. The undoped stacks' and crystalline oxides' values were calculated beforehand in the DFT code, with the same PAW files. A threshold shift is the vacuum step of a blank, which is the same stack with a layer of HfO₂, less this stack's.", "check_against_measurements": "This method missed its check: for six elements, differences between mean shifts were 0.32 V off, where 0.25 was allowed and predicting no change gives 0.44. That supports a large change's direction, and not its size. The other quantities are unchecked. No measured shift was compared for Li. No measured shift was compared for Na.", "limits": "There is no silicon channel, gate metal or fixed charge, and the layer was put at the interface by hand. The potentials have no explicit long-range electrostatics. PET-MAD's energies favour large dipoles more than r²SCAN's do, so it probably exaggerates differences between layers. The slab's free faces can set its gap. The melt's height is fixed by an assumed volume for each oxide, which the added thickness mostly repeats.", "note": "This is one small glass. Its step scatters from glass to glass by 0.6 to 1.2 V, depending on the layer, so only the mean of many is a prediction. A state's shares are as the DFT code divides it among the atoms, and another division would give other shares.", "zero_of_the_shifts": "The blank only adds HfO₂ to HfO₂, which should shift nothing, yet its vacuum step lies 0.26 ± 0.05 V from that of the stack with no layer, for an unknown cause. So the zero of these shifts is unsure by about that much, and those from the blank were mostly more negative than the measured ones.", "threshold_shift_of_all_cells_V": {"mean": -1.454, "standard_error": 0.088, "cells": 125, "mean_from_the_stack_with_no_layer": -1.189}, "r2SCAN": {"vacuum_step_hafnia_less_silica_eV": -1.864, "slab_gap_eV": 3.222, "highest_filled_state_shares": {"Si": 0.08, "O": 0.92, "Hf": 0.0, "Na": 0.0, "Li": 0.0}, "lowest_empty_state_shares": {"Si": 0.0, "O": 0.41, "Hf": 0.58, "Na": 0.0, "Li": 0.0}, "threshold_shift_V": -0.228, "largest_force_left_eV_per_angstrom": 0.077, "dopants": {"Li": {"effective_coordination_number": 2.98, "oxygen_bond_angstrom": 1.967, "share_of_its_oxygens_on_Si": 0.4, "share_of_its_oxygens_on_Hf": 0.6}, "Na": {"effective_coordination_number": 3.83, "oxygen_bond_angstrom": 2.399, "share_of_its_oxygens_on_Si": 0.6, "share_of_its_oxygens_on_Hf": 0.6}}, "Si_O_Si_bridges": 43, "oxygens_on_one_Si": 9, "O_O_bonds": 0}, "structure_from_the_learned_potentials": {"cell_angstrom": [10.5, 10.5, 28.0], "elements": "Si O Si Si Si O O O O Si O O Si O O O O O Si O O Si O O Si Si O Si O Si O O O O Si O O Si O Si O O O Si Si O Si Si Si O Si O O O Si O O O O O O O O Si O O O O O Si O O O Hf Hf Hf Hf Hf Hf O Hf O Hf O O O O O Hf Hf O O O O Hf O O O Hf O O O O O Hf O O O O Hf Hf Hf Hf O O O O O O O O Hf O Hf O O O Hf O O O O Hf O O O O Hf O Hf O O Hf O O Na Li Na Na O O Na Li O Na Na", "tags": "111101100011101111100011001001100010010001111001001111000110010000110111121221211111212122211222211112121211212212112211112112211122112222221222111111111111", "positions_angstrom": [[8.934, 8.544, 12.222], [9.287, 10.145, 12.18], [4.865, 8.213, 8.682], [2.11, 7.394, 9.759], [8.864, 7.868, 6.473], [10.145, 2.01, 11.939], [1.63, 5.934, 10.322], [5.533, 2.681, 6.81], [7.373, 4.471, 6.17], [2.384, 2.802, 9.026], [3.18, 4.49, 11.975], [9.217, 3.88, 10.412], [4.832, 4.53, 11.878], [10.433, 10.126, 8.701], [4.072, 9.312, 9.617], [8.75, 1.098, 9.941], [8.573, 8.15, 10.685], [3.167, 1.535, 9.802], [7.712, 7.461, 9.468], [9.747, 3.645, 5.521], [7.304, 3.575, 8.614], [9.928, 2.061, 5.901], [2.054, 8.444, 10.888], [10.187, 7.844, 12.968], [4.35, 5.27, 8.93], [6.373, 3.944, 7.32], [5.095, 8.315, 7.181], [0.784, 9.171, 7.689], [3.167, 4.187, 8.811], [1.883, 5.434, 11.855], [0.6, 4.456, 12.201], [6.188, 0.344, 5.791], [8.029, 0.079, 7.637], [1.421, 7.861, 8.374], [0.046, 3.365, 11.132], [2.064, 2.247, 7.562], [4.922, 0.519, 8.144], [5.816, 1.474, 12.24], [10.311, 8.581, 6.552], [8.949, 4.845, 6.303], [3.718, 6.763, 9.009], [1.299, 7.35, 15.142], [7.586, 8.297, 13.14], [8.495, 4.536, 9.148], [4.374, 0.42, 9.637], [1.906, 10.106, 7.005], [2.13, 1.106, 6.429], [8.841, 1.087, 11.556], [5.07, 1.144, 6.644], [5.334, 5.141, 7.661], [7.409, 7.917, 14.756], [5.808, 7.8, 15.118], [5.373, 0.644, 10.885], [7.869, 5.889, 9.721], [7.746, 10.481, 6.031], [3.649, 1.097, 5.845], [9.071, 6.394, 5.798], [5.124, 5.009, 10.322], [5.296, 2.993, 12.047], [9.815, 1.931, 7.53], [0.899, 1.515, 5.43], [5.441, 0.815, 13.623], [9.45, 4.824, 7.86], [9.256, 0.728, 8.469], [8.181, 7.773, 7.958], [7.981, 8.925, 5.591], [5.478, 5.503, 12.936], [7.473, 1.603, 12.172], [8.751, 1.072, 5.314], [1.26, 7.929, 13.62], [6.147, 7.845, 9.699], [1.11, 3.019, 9.978], [8.573, 9.051, 18.52], [7.001, 9.161, 22.257], [5.084, 7.519, 17.019], [8.751, 6.576, 21.158], [5.248, 1.325, 21.156], [3.455, 4.963, 18.539], [5.249, 6.574, 21.159], [8.333, 6.615, 15.115], [6.96, 5.172, 18.631], [8.599, 2.294, 15.146], [8.943, 2.233, 16.978], [3.552, 6.171, 16.859], [1.748, 10.456, 22.627], [10.459, 6.195, 17.036], [0.004, 5.168, 20.679], [1.774, 6.294, 18.886], [0.0, 9.163, 22.258], [1.749, 6.575, 21.163], [10.496, 10.417, 20.674], [1.772, 1.025, 19.042], [1.752, 9.436, 13.618], [3.498, 10.412, 20.672], [10.5, 3.911, 22.26], [7.001, 2.438, 20.868], [1.747, 2.761, 22.683], [5.094, 6.364, 19.006], [8.864, 7.518, 17.104], [5.196, 1.034, 19.039], [8.808, 6.294, 19.036], [8.751, 8.012, 22.685], [3.306, 3.551, 16.966], [5.249, 10.453, 22.628], [7.034, 10.409, 18.582], [0.001, 7.694, 20.868], [5.367, 3.865, 18.509], [6.936, 6.615, 17.269], [8.748, 10.454, 22.632], [3.53, 10.123, 18.473], [8.751, 1.326, 21.157], [3.5, 9.161, 22.256], [10.48, 10.1, 18.54], [1.749, 8.015, 22.686], [6.949, 1.276, 17.091], [5.677, 3.285, 15.607], [7.002, 10.411, 20.672], [3.499, 7.687, 20.87], [3.452, 1.021, 16.986], [5.461, 9.111, 18.247], [1.786, 9.032, 18.718], [5.113, 2.358, 17.183], [10.499, 2.445, 20.865], [1.751, 2.329, 17.512], [1.995, 6.627, 12.907], [7.0, 7.688, 20.869], [8.746, 5.203, 22.629], [1.718, 7.571, 17.129], [8.824, 1.07, 18.987], [0.127, 0.946, 16.997], [5.25, 2.761, 22.682], [3.496, 5.16, 20.676], [10.452, 4.889, 18.522], [0.168, 3.493, 16.964], [6.997, 5.162, 20.674], [3.499, 2.438, 20.869], [5.248, 5.202, 22.632], [3.498, 3.91, 22.259], [8.751, 2.762, 22.685], [1.747, 1.327, 21.154], [8.458, 3.908, 18.125], [5.25, 8.012, 22.683], [7.0, 3.909, 22.257], [1.749, 5.204, 22.639], [1.727, 3.764, 18.941], [10.361, 5.472, 14.803], [4.191, 4.487, 15.44], [3.73, 10.12, 14.657], [7.021, 4.674, 14.386], [3.413, 8.765, 16.818], [8.064, 8.996, 15.788], [5.48, 7.628, 12.138], [6.803, 1.708, 14.822], [0.035, 8.753, 16.987], [1.431, 10.39, 11.573], [10.077, 10.248, 14.976]]}, "structure_after_r2SCAN": {"cell_angstrom": [10.5, 10.5, 28.0], "elements": "Si O Si Si Si O O O O Si O O Si O O O O O Si O O Si O O Si Si O Si O Si O O O O Si O O Si O Si O O O Si Si O Si Si Si O Si O O O Si O O O O O O O O Si O O O O O Si O O O Hf Hf Hf Hf Hf Hf O Hf O Hf O O O O O Hf Hf O O O O Hf O O O Hf O O O O O Hf O O O O Hf Hf Hf Hf O O O O O O O O Hf O Hf O O O Hf O O O O Hf O O O O Hf O Hf O O Hf O O Na Li Na Na O O Na Li O Na Na", "tags": "111101100011101111100011001001100010010001111001001111000110010000110111121221211111212122211222211112121211212212112211112112211122112222221222111111111111", "positions_angstrom": [[8.928, 8.557, 12.058], [9.321, 10.148, 12.132], [4.848, 8.208, 8.648], [2.124, 7.359, 9.731], [8.864, 7.868, 6.473], [10.113, 2.024, 11.942], [1.607, 5.898, 10.254], [5.533, 2.681, 6.81], [7.373, 4.471, 6.17], [2.384, 2.802, 9.026], [3.116, 4.36, 11.857], [9.203, 3.898, 10.405], [4.762, 4.456, 11.814], [10.433, 10.126, 8.701], [3.991, 9.298, 9.548], [8.748, 1.123, 9.931], [8.608, 8.232, 10.516], [3.149, 1.52, 9.799], [7.667, 7.469, 9.434], [9.747, 3.645, 5.521], [7.304, 3.575, 8.614], [9.928, 2.061, 5.901], [2.067, 8.376, 10.897], [10.193, 7.786, 12.7], [4.35, 5.27, 8.93], [6.373, 3.944, 7.32], [5.103, 8.283, 7.155], [0.784, 9.171, 7.689], [3.167, 4.187, 8.811], [1.874, 5.386, 11.778], [0.574, 4.463, 12.179], [6.188, 0.344, 5.791], [8.029, 0.079, 7.637], [1.421, 7.861, 8.374], [0.023, 3.362, 11.116], [2.064, 2.247, 7.562], [4.922, 0.519, 8.144], [5.783, 1.434, 12.157], [10.311, 8.581, 6.552], [8.949, 4.845, 6.303], [3.718, 6.763, 9.009], [1.179, 7.419, 14.88], [7.527, 8.333, 12.881], [8.482, 4.556, 9.142], [4.339, 0.39, 9.611], [1.906, 10.106, 7.005], [2.13, 1.106, 6.429], [8.83, 1.085, 11.542], [5.07, 1.144, 6.644], [5.334, 5.141, 7.661], [7.272, 8.016, 14.488], [5.652, 7.877, 14.746], [5.363, 0.556, 10.84], [7.835, 5.899, 9.724], [7.746, 10.481, 6.031], [3.649, 1.097, 5.845], [9.071, 6.394, 5.798], [5.115, 5.06, 10.33], [5.317, 2.955, 11.852], [9.815, 1.931, 7.53], [0.899, 1.515, 5.43], [5.328, 0.863, 13.548], [9.45, 4.824, 7.86], [9.256, 0.728, 8.469], [8.181, 7.773, 7.958], [7.981, 8.925, 5.591], [5.267, 5.389, 12.986], [7.439, 1.528, 12.159], [8.751, 1.072, 5.314], [1.258, 7.941, 13.348], [6.109, 7.853, 9.683], [1.097, 3.003, 9.972], [8.428, 9.242, 18.184], [6.838, 9.331, 21.877], [4.931, 7.675, 16.692], [8.588, 6.747, 20.778], [5.086, 1.495, 20.775], [3.306, 5.114, 18.162], [5.086, 6.744, 20.779], [8.239, 6.749, 14.855], [6.8, 5.323, 18.266], [8.407, 2.805, 14.811], [8.791, 2.456, 16.597], [3.389, 6.365, 16.546], [1.585, 10.626, 22.246], [10.318, 6.37, 16.741], [-0.159, 5.338, 20.299], [1.624, 6.455, 18.558], [-0.163, 9.334, 21.878], [1.586, 6.745, 20.782], [10.333, 10.588, 20.294], [1.6, 1.207, 18.654], [1.708, 9.468, 13.387], [3.335, 10.583, 20.291], [10.337, 4.082, 21.88], [6.838, 2.608, 20.488], [1.584, 2.932, 22.303], [4.945, 6.534, 18.639], [8.724, 7.675, 16.812], [5.04, 1.217, 18.644], [8.636, 6.469, 18.675], [8.588, 8.183, 22.305], [3.16, 3.71, 16.615], [5.086, 10.624, 22.248], [6.889, 10.593, 18.192], [-0.162, 7.864, 20.488], [5.221, 4.032, 18.131], [6.776, 6.764, 16.917], [8.585, 10.624, 22.252], [3.379, 10.304, 18.094], [8.588, 1.496, 20.777], [3.337, 9.331, 21.876], [10.322, 10.297, 18.159], [1.586, 8.185, 22.306], [6.825, 1.45, 16.687], [5.582, 3.44, 15.254], [6.839, 10.581, 20.292], [3.336, 7.858, 20.49], [3.282, 1.171, 16.585], [5.32, 9.29, 17.879], [1.631, 9.223, 18.364], [4.933, 2.539, 16.788], [10.336, 2.616, 20.485], [1.597, 2.51, 17.123], [2.093, 6.596, 12.793], [6.838, 7.858, 20.488], [8.584, 5.374, 22.249], [1.58, 7.726, 16.828], [8.666, 1.259, 18.614], [-0.05, 1.126, 16.581], [5.087, 2.932, 22.302], [3.333, 5.331, 20.296], [10.302, 5.042, 18.179], [0.029, 3.691, 16.589], [6.834, 5.332, 20.294], [3.336, 2.609, 20.488], [5.085, 5.373, 22.252], [3.335, 4.08, 21.879], [8.588, 2.932, 22.305], [1.584, 1.497, 20.774], [8.329, 4.075, 17.804], [5.087, 8.183, 22.302], [6.837, 4.08, 21.877], [1.586, 5.375, 22.258], [1.573, 3.923, 18.575], [10.243, 5.47, 14.619], [4.41, 4.76, 14.646], [3.581, 10.268, 14.485], [7.162, 4.665, 14.137], [3.27, 8.934, 16.478], [7.85, 9.134, 15.513], [5.148, 7.605, 12.313], [6.697, 1.879, 14.622], [-0.116, 8.918, 16.642], [1.421, 10.404, 11.346], [10.232, 10.191, 14.674]]}, "run_times": ["melt and quench of 2 cells with the learned potential PET-MAD, 64 runs (156 atoms): 2,071 to 7,393 s each on 4 vCPUs (AMD EPYC, Intel Xeon).", "r²SCAN relaxation, 126 runs (156 atoms): 105 to 1,042 s each on 16 vCPUs (AMD EPYC, Intel Xeon).", "HSE06 single point, 4 runs (156 atoms): 309 to 415 s each on 16 vCPUs (AMD EPYC)."]}